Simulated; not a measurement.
{"formula": "Rb2Pa2UTe6", "space_group": "C2/m", "property": "plasma frequency and Fermi velocity", "method": {"name": "r²SCAN+rVV10", "program": "The DFT code and BoltzTraP2 26.3.1", "known_error": "In our tests on 28 metals, its plasma frequencies missed the measured ones by 13% in the median and were mostly too high, most of all in the magnets Fe and FeSn, at 1.7 and 2.6 times the measured."}, "notes": ["BoltzTraP2 interpolated the bands from 380 irreducible k-points. The sums over the Fermi surface are at 300 K, without spin–orbit coupling. The plasma frequency is Drude's, unscreened. All electrons are taken to have one mean free path λ, which isn't calculated. Correlations that make electrons heavier are left out.", "In reality an actinide's 5f bands are much changed by spin–orbit coupling and by correlation, which are left out, so these figures are only a rough guide wherever those bands reach the Fermi level.", "These are the figures of the magnetic order that is given, and can change much with that order.", "The remaining notes are on the crystal's structure and ground state.", "Few compounds of Pa have been made, so a missing competing phase is likelier than usual.", "A partly filled 5f shell has several states in r²SCAN, and a calculation can end in one that is up to 0.1 eV per atom above the lowest, with another gap and another ranking of the magnetic orders. In our tests, r²SCAN's volumes for metals with moments on uranium, plutonium or americium ran from 6% too small to 15% too large.", "The ground state's moments on protactinium and uranium are the spins alone, without the orbital moments that spin–orbit coupling brings. The real moments on protactinium and uranium, and their order, may be quite different, and in many such metals they vanish.", "DFT can miss strong correlation in the 5f bands of protactinium and uranium, so the real states at the Fermi level may be quite different.", "r²SCAN+rVV10 can give a metal moments that are too large, or that the real one lacks, and can choose the wrong order."], "caution": "The crystal's structure or ground state is in some doubt; see the notes after the results.", "structure": {"cell": {"a": 7.538, "b": 13.448, "c": 9.125, "beta": 107.05}, "sites": [["Rb", "4g", 0, 0.1628, 0], ["Pa", "4h", 0, 0.3292, 0.5], ["U", "2c", 0, 0, 0.5], ["Te", "4i", 0.2758, 0, 0.2971], ["Te", "8j", 0.2403, 0.1662, 0.7094]], "relaxed_in": "r²SCAN+rVV10", "starting_structure": "a calculated one from the Alexandria database"}, "values": {"plasma_frequency_eV": 0.9, "rms_fermi_velocity_1e5_m_per_s": 1.69, "resistivity_times_mean_free_path_1e-16_ohm_m2": 116, "lowest_plasma_frequency_eV": 0.29, "highest_plasma_frequency_eV": 1.22, "resistivity_times_mean_free_path_along_best_axis_1e-16_ohm_m2": 61.6, "resistivity_times_mean_free_path_along_worst_axis_1e-16_ohm_m2": 692, "spin_polarisation_of_current_percent": 100}, "ground_state": {"method": "r²SCAN+rVV10", "program": "dft", "energy_above_hull_meV_per_atom": 30, "magnetic_order": "ferromagnetic", "kind_of_order_is_decided_in_this_method": false}, "notes_on_the_results": {"notes": ["The plasma frequency is 1.22 eV along a, 0.92 along b and 0.29 normal to the ab plane, with a root mean square of 0.90.", "The resistivity times λ is 61.6 × 10⁻¹⁶ Ω m² along a, 121 along b and 692 normal to the ab plane, with a harmonic mean of 116.", "The mean plasma frequency is 0.90 eV for the majority spin and 0.00 eV for the minority spin, which add in squares. In these sums the two spins have 0.43 and 0.00 states per eV and atom. With one relaxation time, the current's spin polarisation is 100%, in favour of the majority spin.", "The remaining notes are on the crystal's structure and ground state.", "The magnetic order is undecided, since the lowest states are too close to rank with confidence."]}, "run_times": {"this_property": ["r²SCAN+rVV10 single point with band energies, 5 runs (11 atoms, 288 k-points, spin-polarised): from 3.8 min (bands at 160 k-points) to 8.4 min (bands at 320 k-points) on 16 vCPUs (Intel Xeon), summing to 32 min.", "BoltzTraP2, band interpolation and Boltzmann transport, 3 runs (11 atoms): from 3 s (9 bands, 55 irreducible k-points) to 3 s (8 bands, 380 irreducible k-points) on 4 vCPUs (Intel Xeon), summing to 9 s.", "Together these used 8.4 vCPU-hours."]}}